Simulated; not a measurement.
{"formula": "RuRh3", "space_group": "P4/mmm", "property": "electric field gradients and quadrupole couplings", "method": {"name": "r²SCAN", "program": "dft", "known_error": "In our tests on 74 crystals, 83 quadrupole couplings of various elements lay typically 10% from the measured ones, and within 25% four times in five, though small ones can be far off."}, "notes": ["The gradients are for atoms at rest. Vzz is the tensor's principal value of largest size. A coupling is the size of eQVzz/h, for the isotope's tabulated quadrupole moment Q (Stone, IAEA, INDC(NDS)-0833, 2021). A site's number counts its element's sites in the structure's order."], "caution": "Some of these results are doubtful; see the notes after them.", "values": {"sites": {"Ru": {"Vzz_1e21_V_per_m2": -0.95, "asymmetry": 0.0, "Vzz_axis": "along c", "isotope": "101Ru", "quadrupole_coupling_size_MHz": 10.6, "highest_NQR_line_MHz": 3.18}, "Rh1": {"Vzz_1e21_V_per_m2": 0.75, "asymmetry": 0.0}, "Rh2": {"Vzz_1e21_V_per_m2": 0.05, "asymmetry": 0.0}}}, "structure": {"cell": {"a": 2.679, "c": 7.614}, "sites": [["Ru", "1a", 0, 0, 0], ["Rh", "1b", 0, 0, 0.5], ["Rh", "2h", 0.5, 0.5, 0.246]], "relaxed_in": "r²SCAN", "starting_structure": "a calculated one from the Alexandria database"}, "ground_state": {"method": "r²SCAN", "program": "dft", "energy_above_hull_meV_per_atom": 18, "magnetic_order": "none"}, "notes_on_the_results": {"notes": ["By Löwdin's projections, Ru's d orbitals hold 7.16 electrons, and dxy + dx²−y² − (dxz + dyz)/2 − dz² is 0.00, with z along the axis of Vzz. These counts move charge from anions to cations, so they compare only between sites with like neighbours, and to about 0.03 electron. A positive imbalance makes Vzz more positive, but uneven p orbitals, which aren't counted, often outweigh it.", "At Rh1 and Rh2, a coarser mesh of k-points may change the gradient by up to a quarter, or by 0.04 × 10²¹ V/m² where it is small."]}, "run_times": {"this_property": ["r²SCAN single point with electric field gradients (4 atoms, 17,640 k-points): 18 s on 16 vCPUs (Intel Xeon).", "r²SCAN single point with electric field gradients (4 atoms, 7,168 k-points): 35 s on 4 vCPUs (Intel Xeon).", "r²SCAN single point (4 atoms, 3,888 k-points): 33 s on 4 vCPUs (Intel Xeon).", "Together these used 9.3 vCPU-minutes."]}}